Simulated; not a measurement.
{"formula": "GaAlTe2", "space_group": "P-6m2", "property": "lattice thermal conductivity", "of": {"temperature_K": 600}, "method": {"name": "the phonons' Boltzmann equation with three-phonon, four-phonon and isotope scattering, and wave-like tunnelling between branches, on forces from r²SCAN+rVV10", "program": "The DFT code, phono3py 4.13 and FourPhonon 1.3, with our own scripts for the force constants", "known_error": "In our test of r²SCAN+rVV10 near 300 K on 14 crystals of layers or chains, and none of molecules, it was typically a factor of 1.4 from the measured value, and mostly too high."}, "notes": ["Ga and Al are ordered here on sites with like surroundings, over which a real sample may mix them at random. The conductivity is the ordered model's. Scattering by disorder is left out, so the disordered alloy's may be several times lower, above all where it mixes unlike masses.", "The conductivity is a mean over directions, for the perfect lattice as it is at 0 K, whether or not that survives to this temperature.", "The force constants were fitted to the forces in 108 randomly displaced supercells, with Born charges found by perturbation theory with r²SCAN.", "Across weak bonds the value is the least sure: in three layered crystals, other random supercells moved it by 11 to 24%, and the ratio of the best direction to the worst by up to 37%.", "The strongest bonds set the cubic forces' share, which says little of a loosely held atom.", "The carriers' medians are weighted by the heat that each mode carries, and that of the free path needn't be the product of the other two. These medians follow whichever modes still carry the heat, so more scattering can raise them.", "The carriers' speed along a direction is only its part that way, and the figures that name no direction are of the mean.", "Branches are counted from the lowest at each wavevector.", "The phonons' mesh has 1,445 wavevectors, and a listed mode's share of the heat is that of all its equivalent wavevectors together. The modes nearest Γ also stand for the longer waves that the mesh misses, so their shares, and those of the lowest frequencies, depend on the mesh. The four-phonon rates are sampled at random, so the lifetime and share of a mode that is scattered mostly that way can be far off.", "Tunnelling between branches is in the conductivity, and is left out of the shares of the heat and of the medians.", "The grains' walls are taken to scatter every phonon. The values by axis within one grain include tunnelling.", "An element's sites are numbered in the order in which the structure lists them.", "Wavevectors q are in the reciprocal axes of the conventional cell.", "The values leave out spin–orbit coupling.", "The remaining notes are on the crystal's structure and ground state.", "Without spin–orbit coupling, a narrow gap in r²SCAN+rVV10 of a compound of Sb, Te, Hg or Tl can be too wide as well as too narrow."], "caution": "The crystal's structure or ground state is in some doubt; see the notes after the results.", "structure": {"cell": {"a": 4.076, "c": 17.142}, "sites": [["Ga", "2g", 0, 0, 0.0708], ["Al", "2h", "1/3", "2/3", 0.4253], ["Te", "2g", 0, 0, 0.3513], ["Te", "2i", "2/3", "1/3", 0.144]], "relaxed_in": "r²SCAN+rVV10", "starting_structure": "a calculated one, made by putting other elements into a structure from the Materials Project or the Crystallography Open Database and relaxing it with the learned potential PET-OMat"}, "values": {"conductivity_W_per_m_K": 5.8, "conductivity_by_axis_W_per_m_K": {"a": 8.5, "b": 8.5, "c": 0.5}, "isotopically_pure_conductivity_W_per_m_K": 6.0, "conductivity_in_100_nm_grains_W_per_m_K": 3.7, "conductivity_by_axis_within_one_100_nm_grain_W_per_m_K": {"a": 5.5, "b": 5.5, "c": 0.27}, "frequency_below_which_heat_is_carried_in_100_nm_grains_cm-1": {"50%": 56, "90%": 87}, "percent_of_heat_by_the_lowest_three_branches_in_100_nm_grains": 29, "lattice_thermal_diffusivity_mm2_per_s": 4.4, "isochoric_heat_capacity_MJ_per_m3_K": 1.32, "heat_carriers": {"median_free_path_nm": 45, "median_speed_km_per_s": 1.8, "median_lifetime_ps": 21, "percent_of_heat_capacity_that_carries_half_the_heat": 3.3}, "heat_carriers_along_the_best_direction": {"median_speed_km_per_s": 1.5, "median_lifetime_ps": 20, "percent_of_heat_capacity_that_carries_half_the_heat": 2.3}, "heat_carriers_along_the_worst_direction": {"median_speed_km_per_s": 1.5, "median_lifetime_ps": 48, "percent_of_heat_capacity_that_carries_half_the_heat": 0.09}, "frequency_below_which_heat_is_carried_cm-1": {"50%": 50, "90%": 83}, "percent_of_heat_by_frequency_cm-1": {"0 to 20": 10, "20 to 30": 15, "30 to 40": 9, "40 to 50": 16, "50 to 60": 13, "60 to 70": 11, "70 to 80": 12, "80 to 90": 8, "90 to 100": 2, "over 100": 3}, "percent_of_heat_by_branch": {"1": 10, "2": 12, "3": 13, "4": 14, "5": 13, "6": 11, "7 to 24": 27}, "modes_that_carry_the_most_heat": [{"branch": 3, "at": "q = (1/17, 0, 0)", "equivalent_wavevectors": 6, "frequency_cm-1": 22, "speed_km_per_s": 3.8, "lifetime_ps": 100, "percent_of_heat": 3.5}, {"branch": 4, "at": "q = (1/17, 0, 1/5)", "equivalent_wavevectors": 12, "frequency_cm-1": 23, "speed_km_per_s": 3.6, "lifetime_ps": 64, "percent_of_heat": 3.3}, {"branch": 2, "at": "q = (1/17, 0, 0)", "equivalent_wavevectors": 6, "frequency_cm-1": 13, "speed_km_per_s": 2.3, "lifetime_ps": 220, "percent_of_heat": 2.8}, {"branch": 2, "at": "q = (1/17, 0, 1/5)", "equivalent_wavevectors": 12, "frequency_cm-1": 14, "speed_km_per_s": 2.2, "lifetime_ps": 100, "percent_of_heat": 2.1}, {"branch": 5, "at": "q = (2/17, 0, 1/5)", "equivalent_wavevectors": 12, "frequency_cm-1": 41, "speed_km_per_s": 3.0, "lifetime_ps": 34, "percent_of_heat": 1.0}, {"branch": 5, "at": "q = (1/17, 1/17, 1/5)", "equivalent_wavevectors": 12, "frequency_cm-1": 36, "speed_km_per_s": 3.0, "lifetime_ps": 31, "percent_of_heat": 1.0}, {"branch": 5, "at": "q = (2/17, 1/17, 1/5)", "equivalent_wavevectors": 24, "frequency_cm-1": 50, "speed_km_per_s": 2.2, "lifetime_ps": 29, "percent_of_heat": 0.9}, {"branch": 10, "at": "q = (2/17, 1/17, 2/5)", "equivalent_wavevectors": 24, "frequency_cm-1": 77, "speed_km_per_s": 2.3, "lifetime_ps": 31, "percent_of_heat": 0.9}], "heat_capacity_weighted_anharmonic_linewidth_percent_of_frequency": 1.6, "cubic_forces_at_classical_thermal_displacements_percent_of_harmonic": 25, "four_phonon_percent_of_heat_carrying_phonons_scattering": 21, "tunnelling_percent_of_conductivity": 1}, "ground_state": {"method": "r²SCAN+rVV10", "program": "dft", "energy_above_hull_meV_per_atom": 14, "magnetic_order": "none"}, "notes_on_the_results": {"notes": ["The conductivity would be 44% higher without four-phonon scattering, and 13% lower in the relaxation-time approximation. The rise without four-phonon scattering is more than those collisions' share suggests, partly since it rests on modes with little other scattering, which are sampled coarsely.", "Our own correction for the longest sound waves, which phono3py's mesh samples poorly, gives 6% of the conductivity.", "By the fitted force constants, the lowest optical mode at Γ is 18 cm⁻¹, moving the atoms mostly perpendicular to c, with 74% of its kinetic energy on Te (46% on Te1 and 28% on Te2) and 16% on Ga; and the lowest mode of the waves that double the cell, at A, is 12 cm⁻¹, moving the atoms mostly perpendicular to c, with 64% of its kinetic energy on Te (64% on Te2) and 36% on Ga. Under 40 cm⁻¹ the fit can be off by tens of cm⁻¹, and can hide a weak instability. A mode can be low because its atoms are heavy, so these shares needn't show which atom is held most loosely.", "A separate calculation of its harmonic spectrum, by frozen waves, found no imaginary mode at its own wavevectors.", "The remaining notes are on the crystal's structure and ground state.", "The crystal lies 14 meV per atom above another structure of this formula, one from our own calculations in space group Cm."]}, "run_times": {"this_property": ["Drawing of randomly displaced supercells: 1 s on 4 vCPUs (AMD EPYC).", "r²SCAN+rVV10 single point, 86 runs: from 5 s (40 atoms, 4 k-points) to 31 s (40 atoms, 24 k-points) on 16 vCPUs (AMD EPYC), summing to 14 min.", "r²SCAN+rVV10 single point, 26 runs: from 13 s (32 atoms, 4 k-points) to 19 s (24 atoms, 9 k-points) on 4 vCPUs (AMD EPYC), summing to 7.0 min.", "r²SCAN DFPT permittivity and Born charges with their ground state (8 atoms, 128 k-points, 363-point k-mesh for the density and further k-points of its own for the field's response): 68 s on 4 vCPUs (Intel Xeon 6975P-C).", "phono3py and FourPhonon, phonon Boltzmann transport with three-phonon scattering and randomly sampled four-phonon processes, after a fit of force constants to given forces (8 atoms, 1,445 three-phonon q-points): 5.5 min on 16 vCPUs (AMD EPYC).", "Together these used 5.6 vCPU-hours."]}}